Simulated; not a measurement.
{"formula": "Lu2Te3", "space_group": "Fddd", "property": "refractive index and optical absorption", "method": {"name": "r²SCAN+rVV10 by independent particles, moved to HSE06's gap, without excitons, local fields, phonons or spin–orbit coupling", "program": "dft", "known_error": "In our tests on 54 crystals with direct gaps over 1.2 eV, it missed the refractive index measured below the gap by 3% on average, while Abbe numbers were about a quarter too high, and absorption near the edge was often only half the measured."}, "notes": ["If p, d or f levels of Te form a band edge, spin–orbit coupling mixes them, which can brighten a weak or forbidden transition, though not one that parity forbids, and can shrink the spread between polarisations.", "The onsets share the error of HSE06's gap. In our tests on 150 semiconductors to which it gave 1 to 4 eV, HSE06 missed the measured gap by 0.3 eV on average, and was up to about 1 eV too narrow in ionic ones.", "The remaining notes are on the crystal's structure and ground state.", "The ground state's band edges weren't searched for again with spin–orbit coupling, so its gap with that may be too wide. The ground state's two gaps alone don't show whether spin–orbit coupling has inverted the bands.", "Without spin–orbit coupling, a narrow gap in r²SCAN+rVV10 of a compound of Sb, Te, Hg or Tl can be too wide as well as too narrow.", "With spin–orbit coupling a gap in r²SCAN+rVV10 is usually too narrow, unless the bands are inverted, so it needn't be nearer the real one than the gap without."], "caution": "Some of these results are doubtful; see the notes after them.", "values": {"refractive_index_at_long_wavelengths": 2.93, "electronic_permittivity": 8.58, "refractive_index_at_589_nm": 3.53, "refractive_index_at_589_nm_by_polarisation": {"along a": 3.57, "along b": 3.5, "along c": 3.52}, "birefringence_at_long_wavelengths": 0.01, "birefringence_at_589_nm": 0.075, "abbe_number": null, "onset_of_direct_absorption_at_1_per_μm_eV": 2.12, "onset_above_band_gap_eV": 1.02, "onset_of_direct_absorption_at_10_per_μm_eV": 2.47, "direct_absorption_at_589_nm_per_μm": 0.96, "efficiency_of_an_ideal_solar_cell_0.5_μm_thick_by_direct_absorption_percent": 10.1}, "structure": {"origin_choice": 2, "cell": {"a": 8.504, "b": 12.015, "c": 25.457}, "sites": [["Lu", "16g", 0.125, 0.125, 0.0424], ["Lu", "16g", 0.125, 0.125, 0.3751], ["Te", "16e", 0.3784, 0.125, 0.125], ["Te", "32h", 0.1247, 0.3754, 0.2082]], "relaxed_in": "r²SCAN+rVV10", "starting_structure": "a calculated one from the Materials Project"}, "ground_state": {"method": "r²SCAN+rVV10", "program": "dft", "energy_above_hull_meV_per_atom": 0, "magnetic_order": "none"}, "notes_on_the_results": {"notes": ["Every transition is moved up by 0.32 eV, which makes the least direct gap 1.10 eV, as in HSE06. That is also its band gap.", "The transition across r²SCAN+rVV10's least direct gap, at Γ, is forbidden or nearly so: its Kane energy 2|p|²/m is under 0.01 eV. The first transition at that point whose mean Kane energy is 1 eV or more lies 1.18 eV higher.", "Direct absorption that is under 1 per μm, but can still matter in a thick piece, begins at the least direct gap of 1.10 eV.", "Some polarisation reaches 1 per μm at 1.91 eV, and at 2.34 eV all of them do, a spread of 0.44 eV. By axis, it is first reached at 1.91 eV along a, 2.34 eV along b and 2.27 eV along c.", "Up to 8 eV, the mean ε₂, smoothed by 0.1 eV, has peaks of 13 at 2.9 eV and 9.3 at 5.9 eV.", "Light of 589 nm lies above the direct gap, so the index there is the real part of a complex one, which we haven't tested and which can change fast with the wavelength. The mean index rises by 0.9673 from 656 to 486 nm, for an Abbe number of 2.6, which doesn't count, since the crystal absorbs at or near those wavelengths.", "Sunlight (AM1.5G) offers 44.2 mA/cm² above the band gap of 1.10 eV, of which a film 500 nm thick on a mirror, with no reflection at its front, absorbs 14.0. With only the radiative loss of a perfect absorber with that gap, a film's efficiency would be 10.1%.", "Spin–orbit coupling, which is left out, narrows the least direct gap by 0.36 eV, and may move the onsets by as much. The absorption at 589 nm could then be much stronger. A solar cell's efficiency could be far from this one."]}, "run_times": {"this_property": ["HSE06 single point with band energies (20 atoms, 32 k-points, bands at 1 k-point): 49 s on 32 vCPUs (AMD EPYC).", "r²SCAN+rVV10 single point with independent-particle optics (20 atoms, 48 k-points, 24-point k-mesh for the optics, 348 bands, k·p interpolation between the k-points): 1.7 min on 16 vCPUs (AMD EPYC).", "r²SCAN+rVV10 single point with independent-particle optics (20 atoms, 48 k-points, 1 k-point for the optics, 73 empty bands): 57 s on 16 vCPUs (AMD EPYC).", "Together these used 69 vCPU-minutes."]}}